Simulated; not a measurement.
{"formula": "EuCdB5O10", "space_group": "P2_1/c", "property": "refractive index and optical absorption", "method": {"name": "r²SCAN by independent particles, moved to HSE06's gap, without excitons, local fields, phonons or spin–orbit coupling", "program": "dft", "known_error": "We have no test on magnets, and in our tests on 54 other crystals with direct gaps over 1.2 eV, it missed the refractive index measured below the gap by 3% on average."}, "notes": ["Spin–orbit coupling, which is left out, splits a partly filled f shell, and may change the gap and this spectrum markedly.", "The onsets share the error of HSE06's gap. We have no test on trivalent europium, whose empty 4f level may set the gap, and in our tests on three chalcogenides of divalent europium, whose gaps start from 4f levels, HSE06 was 1 to 1.5 eV narrower than the measured gap.", "Coordinates of k are in the reciprocal axes of the conventional cell.", "The remaining notes are on the crystal's structure and ground state.", "r²SCAN puts Eu's filled 4f levels too high, which narrows the gap of a compound of divalent Eu or closes it, and its volume can be 5% too small. It also binds trivalent Eu too weakly, by about 0.6 eV for each Eu atom beyond its usual error, in our test against measurement.", "Beside the open 4f shell of trivalent Ce, Eu or Yb, the gap in r²SCAN usually opens at the 4f levels, and was 4 to 8 times too narrow in our tests on five oxides.", "r²SCAN can choose the wrong magnetic order, or give one to a crystal that really has none."], "caution": "Some of these results are doubtful; see the notes after them.", "values": {"refractive_index_at_long_wavelengths": 1.79, "electronic_permittivity": 3.21, "refractive_index_at_589_nm": 1.87, "refractive_index_at_589_nm_by_polarisation": {"perpendicular to the bc plane": 1.84, "along b": 1.88, "along c": 1.9}, "birefringence_at_long_wavelengths": 0.028, "birefringence_at_589_nm": 0.063, "abbe_number": 6.5, "onset_of_direct_absorption_at_1_per_μm_eV": 2.81, "onset_above_band_gap_eV": 0.03, "onset_of_direct_absorption_at_10_per_μm_eV": 2.83, "direct_absorption_at_589_nm_per_μm": 0, "efficiency_of_an_ideal_solar_cell_0.5_μm_thick_by_direct_absorption_percent": 6.8}, "structure": {"cell": {"a": 8.64, "b": 7.885, "c": 12.693, "beta": 131.22}, "sites": [["Eu", "4e", 0.0409, 0.1786, 0.2378], ["Cd", "4e", 0.4735, 0.5938, 0.8718], ["B", "4e", 0.0783, 0.6752, 0.5956], ["B", "4e", 0.1446, 0.6066, 0.9903], ["B", "4e", 0.2788, 0.0286, 0.0572], ["B", "4e", 0.3329, 0.5738, 0.2491], ["B", "4e", 0.4683, 0.1767, 0.9051], ["O", "4e", 0.0199, 0.7337, 0.9737], ["O", "4e", 0.1002, 0.1114, 0.9249], ["O", "4e", 0.1237, 0.5623, 0.8783], ["O", "4e", 0.1863, 0.7062, 0.2187], ["O", "4e", 0.2215, 0.535, 0.6376], ["O", "4e", 0.2898, 0.5335, 0.1182], ["O", "4e", 0.3059, 0.0813, 0.7977], ["O", "4e", 0.3329, 0.62, 0.5118], ["O", "4e", 0.4114, 0.1683, 0.4192], ["O", "4e", 0.4574, 0.1384, 0.1467]], "relaxed_in": "r²SCAN", "starting_structure": "a measured one from the Crystallography Open Database"}, "ground_state": {"method": "r²SCAN", "program": "dft", "energy_above_hull_meV_per_atom": 0, "magnetic_order": "ferromagnetic", "kind_of_order_is_decided_in_this_method": false}, "notes_on_the_results": {"notes": ["Every transition is moved up by 2.30 eV, which makes the least direct gap 2.81 eV, as in HSE06. The band gap in HSE06 is 2.79 eV, and without phonons nothing is absorbed between the two.", "The transition across r²SCAN's least direct gap, at a point near k = (0.46, 0.03, −0.29), is weak: its Kane energy 2|p|²/m is 0.01 eV, as a mean over polarisations. That is summed over the 2 transitions within about 0.03 eV of the lowest. No transition at that point up to 3.0 eV higher has a mean Kane energy of 1 eV. But absorption is strong just above that gap, so the transition across the least direct gap doesn't describe the edge.", "The polarisations' onsets lie close together: their spread, from where one reaches 1 per μm to where all do, is 0.01 eV.", "Up to 10 eV, the mean ε₂, smoothed by 0.1 eV, has a peak of 2.2 at 3.0 eV.", "Sunlight (AM1.5G) offers 3.2 mA/cm² above the band gap of 2.79 eV, of which a film 500 nm thick on a mirror, with no reflection at its front, absorbs 3.0. With only the radiative loss of a perfect absorber with that gap, a film's efficiency would be 6.8%. That is as uncertain as the absorption near the edge.", "The shift exceeds the gap that it corrects, so the strength of the absorption near the edge is uncertain. Where that absorption is strong, the index is uncertain too, even at long wavelengths. In a magnet one shift for all transitions is crude, and those within an ion's own shell, which colour many such crystals, are missing. r²SCAN misplaces the f levels of Eu, so the transitions from or to them are unreliable.", "The remaining notes are on the crystal's structure and ground state.", "Its Eu has a moment of about 6 μB, which marks it as trivalent, or nearly so. The real trivalent ion has no moment in its ground state, since its orbital moment, which is left out here, cancels its spin. r²SCAN also puts its one empty majority-spin 4f level at or just above the Fermi level, which closes any real gap or makes it far too narrow.", "The magnetic order is undecided, since the lowest states are too close to rank with confidence."]}, "run_times": {"this_property": ["HSE06 single point with band energies (68 atoms, 12 k-points, bands at 10 k-points, spin-polarised): 1.9 min on 32 vCPUs (AMD EPYC).", "r²SCAN single point with independent-particle optics (68 atoms, 64 k-points, 444 bands, k·p interpolation between the k-points, spin-polarised): 3.4 min on 16 vCPUs (AMD EPYC).", "r²SCAN single point with independent-particle optics (68 atoms, 64 k-points, 1 k-point for the optics, 129 empty bands, spin-polarised): 4.9 min on 16 vCPUs (AMD EPYC).", "Together these used 3.2 vCPU-hours."]}}